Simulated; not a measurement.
{"formula": "Ba4Ti2IrO10", "space_group": "Cmce", "property": "electric field gradients and quadrupole couplings", "method": {"name": "r²SCAN", "program": "dft", "known_error": "These runs use the DFT code's usual PAW data, as the ground state did."}, "notes": ["The gradients are for atoms at rest. Vzz is the tensor's principal value of largest size. A coupling is the size of eQVzz/h, for the isotope's tabulated quadrupole moment Q (Stone, IAEA, INDC(NDS)-0833, 2021). A site's number counts its element's sites in the structure's order.", "Spin–orbit coupling is left out, which can move the gradients at and beside Ir. In our tests it moved some heavy elements' by next to nothing, and Bi's in Bi₂Se₃ by over half.", "The gradients are those of the magnetic state, whose order, uneven filling of the orbitals or slight distortion can give a site a gradient or an asymmetry that the structure's symmetry forbids. Where it makes a site's atoms differ, the largest is given. An NQR line leaves out the hyperfine field of that order, which would split it.", "The gradient at Ir depends on how its open d shell is filled, which spin–orbit coupling, left out here, can change. In our tests on four salts of Fe with nearly degenerate d orbitals, the splittings were mostly 1.6 to 3 times too large.", "The remaining notes are on the crystal's structure and ground state.", "The magnetic orders were compared without spin–orbit coupling, which is strong on Ir, and can change which is lowest.", "r²SCAN can choose the wrong magnetic order, or give one to a crystal that really has none."], "caution": "The crystal's structure or ground state is in some doubt; see the notes after the results.", "values": {"sites": {"Ba1": {"Vzz_1e21_V_per_m2": -7.16, "asymmetry": 0.64, "isotope": "137Ba", "quadrupole_coupling_size_MHz": 40.9, "highest_NQR_line_MHz": 21.8}, "Ba2": {"Vzz_1e21_V_per_m2": -8.89, "asymmetry": 0.68, "isotope": "137Ba", "quadrupole_coupling_size_MHz": 50.7, "highest_NQR_line_MHz": 27.3}, "Ti": {"Vzz_1e21_V_per_m2": 0.61, "asymmetry": 0.6, "isotope": "49Ti", "quadrupole_coupling_size_MHz": 3.67, "highest_NQR_line_MHz": 0.757}, "Ir": {"Vzz_1e21_V_per_m2": -29.3, "asymmetry": 0.73, "Vzz_axis": "at 89° to its shortest bond (to O)", "isotope": "191Ir", "quadrupole_coupling_size_MHz": 578, "highest_NQR_line_MHz": 313}, "O1": {"Vzz_1e21_V_per_m2": -1.94, "asymmetry": 0.45, "isotope": "17O", "quadrupole_coupling_size_MHz": 1.2, "highest_NQR_line_MHz": 0.348}, "O2": {"Vzz_1e21_V_per_m2": 7.14, "asymmetry": 0.73, "isotope": "17O", "quadrupole_coupling_size_MHz": 4.42, "highest_NQR_line_MHz": 1.22}, "O3": {"Vzz_1e21_V_per_m2": -1.89, "asymmetry": 0.1, "isotope": "17O", "quadrupole_coupling_size_MHz": 1.17, "highest_NQR_line_MHz": 0.35}, "O4": {"Vzz_1e21_V_per_m2": 8.53, "asymmetry": 0.31, "isotope": "17O", "quadrupole_coupling_size_MHz": 5.28, "highest_NQR_line_MHz": 1.56}}}, "structure": {"cell": {"a": 5.811, "b": 13.402, "c": 13.032}, "sites": [["Ba", "8f", 0, 0.0312, 0.3603], ["Ba", "8f", 0, 0.2368, 0.1059], ["Ti", "8f", 0, 0.1359, 0.8458], ["Ir", "4a", 0, 0, 0], ["O", "8e", 0.25, 0.3807, 0.25], ["O", "8f", 0, 0.0363, 0.1479], ["O", "8f", 0, 0.2307, 0.3471], ["O", "16g", 0.226, 0.1103, 0.9624]], "relaxed_in": "r²SCAN", "starting_structure": "a guess, made by putting other elements into another crystal's structure, and relaxing or resizing it with learned potentials"}, "ground_state": {"method": "r²SCAN", "program": "dft", "energy_above_hull_meV_per_atom": 0, "magnetic_order": "antiferromagnetic"}, "notes_on_the_results": {"notes": ["By Löwdin's projections in the DFT code, Ir's d orbitals hold 7.05 electrons, and dxy + dx²−y² − (dxz + dyz)/2 − dz² is −0.31, with z along the axis of Vzz. These counts move charge from anions to cations, so they compare only between sites with like neighbours, and to about 0.03 electron. A positive imbalance makes Vzz more positive, but uneven p orbitals, which aren't counted, often outweigh it.", "The gradient at Ir is less sure than the known error says.", "The remaining notes are on the crystal's structure and ground state.", "Without a U, the gap in r²SCAN of a compound with moments on an open d shell can be several times too narrow.", "We don't give the band gap with spin–orbit coupling, which is in doubt."]}, "run_times": {"this_property": ["r²SCAN single point with electric field gradients (68 atoms, 48 k-points, spin-polarised): 3.5 min on 16 vCPUs (Intel Xeon).", "r²SCAN single point (68 atoms, 48 k-points, spin-polarised): 13 min on 16 vCPUs (AMD EPYC).", "Together these used 4.3 vCPU-hours."]}}